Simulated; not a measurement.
{"material": "amorphous Sc₀.₆Zr₀.₄O₁.₂₄N₀.₃₁ on GaN", "family": "amorphous insulators on GaN and silicon carbide", "design": {"channel": "GaN", "host": "Sc", "guest": "Zr", "share": 0.4, "nitrogen": 0.2}, "what": "one periodic stack of amorphous Sc₀.₆Zr₀.₄O₁.₂₄N₀.₃₁ and GaN(0001), with two interfaces", "formula": "Ga120Sc27Zr18H18N135O63", "method": "Quenched from the melt with the learned potential PET-MAD, and partly relaxed in r²SCAN with the channel's inner planes held. The barriers use this stack's line-up, HSE06 edges for the channel, and dielectric-dependent PBE0 edges for the vibrating glass. The channel is two mirrored halves, whose backs are capped with hydrogen and face each other across a gap.", "check_against_measurements": {"summary": "Barriers for holes were compared with 18 photoemission values from three groups, mostly of simple oxides on GaN. A change of insulator within one group's values was 0.63 eV off, against 1.03 eV for predicting no change, but among the metal oxides alone it was hardly better than predicting no change. Barriers for electrons failed the same check (1.6 eV off, no better than no change), and oxynitrides, the interface's own dipole and the other properties are unchecked.", "properties": {"barrier for holes": {"bar": "missed, with an error in a change of 0.63 eV, where 0.5 was allowed and predicting no change gives 1.03", "least_change_taken_as_resolved": "0.65 eV"}}, "failed": {"barrier for electrons": "an error in a change of 1.63 eV, against a bar of 0.50 and 1.60 for predicting no change"}}, "known_limit": "Against 12 measured cases on GaN and SiC, ten of this method's conduction edges were within about 0.8 eV, as often high as low. MgO's was about 3 eV too low, and that of an oxide of Al and Ti 1.5 eV too high. So a change in the barrier for electrons between insulators was no better than predicting none.", "caveats": ["By our own rule, a cell is partly crystallised if its cations' strongest Bragg peak is over half a perfect crystal's. Glassy ones have 0.15 to 0.4 of it, and some lie between.", "The hybrid's gaps of these glasses can miss those of real films by about 2 eV either way. Silica's is 9.9 eV against a measured 8.9 (Afanas'ev and Stesmans, 2000), and MgO's barriers on GaN are 2.3 eV for holes and 0.1 for electrons, against a measured 1.2 and 2.8 (Supardan and colleagues, 2019)."], "quench_ps": 13.8, "partly_crystallised": false, "strongest_bragg_peak_of_the_cations": 0.234, "barriers_ev": {"electrons": 0.69, "holes": 0.471}, "r2scan_gap_at_one_k_point_ev": 1.97, "largest_force_left_ev_angstrom": 0.047, "structure_from_learned_potential": {"lattice_angstrom": [[9.567, 5.524, 0.0], [-9.567, 5.524, 0.0], [0.0, 0.0, 47.662]], "sites_fractional": [["Ga", 0.9978, 0.4949, 0.5892], ["Ga", 0.1678, 0.8348, 0.5868], ["Ga", 0.0033, 0.9995, 0.5888], ["Ga", 0.1653, 0.3307, 0.5882], ["Ga", 0.3342, 0.6638, 0.5869], ["Ga", 0.3363, 0.1657, 0.5909], ["Ga", 0.497, 0.495, 0.59], ["Ga", 0.6649, 0.8294, 0.5881], ["Ga", 0.5015, 0.998, 0.5889], ["Ga", 0.6683, 0.3301, 0.5903], ["Ga", 0.8328, 0.6635, 0.5881], ["Ga", 0.8342, 0.163, 0.5886], ["N", 0.1647, 0.6648, 0.5751], ["N", 0.3353, 0.0005, 0.5753], ["N", 0.1689, 0.1636, 0.5756], ["N", 0.3336, 0.4961, 0.5746], ["N", 0.5019, 0.8332, 0.5747], ["N", 0.5013, 0.3306, 0.5761], ["N", 0.6645, 0.662, 0.5754], ["N", 0.8343, 0.9958, 0.5758], ["N", 0.6683, 0.1653, 0.5753], ["N", 0.8325, 0.4976, 0.5754], ["N", 0.9985, 0.8308, 0.5752], ["N", 0.9997, 0.3306, 0.5748], ["Ga", 0.1659, 0.666, 0.5341], ["Ga", 0.3342, 0.0011, 0.5344], ["Ga", 0.1675, 0.1663, 0.5346], ["Ga", 0.3337, 0.4992, 0.5341], ["Ga", 0.5005, 0.8339, 0.534], ["Ga", 0.5002, 0.3329, 0.535], ["Ga", 0.6658, 0.6655, 0.5344], ["Ga", 0.8336, 0.9996, 0.5344], ["Ga", 0.6668, 0.167, 0.5345], ["Ga", 0.833, 0.4992, 0.5345], ["Ga", 0.9995, 0.8329, 0.534], ["Ga", 0.0002, 0.3332, 0.5342], ["N", 0.0, 0.5, 0.5208], ["N", 0.1667, 0.8333, 0.5208], ["N", 0.0, 0.0, 0.5208], ["N", 0.1667, 0.3333, 0.5208], ["N", 0.3333, 0.6667, 0.5208], ["N", 0.3333, 0.1667, 0.5208], ["N", 0.5, 0.5, 0.5208], ["N", 0.6667, 0.8333, 0.5208], ["N", 0.5, 0.0, 0.5208], ["N", 0.6667, 0.3333, 0.5208], ["N", 0.8333, 0.6667, 0.5208], ["N", 0.8333, 0.1667, 0.5208], ["Ga", 0.0, 0.5, 0.4797], ["Ga", 0.1667, 0.8333, 0.4797], ["Ga", 0.0, 0.0, 0.4797], ["Ga", 0.1667, 0.3333, 0.4797], ["Ga", 0.3333, 0.6667, 0.4797], ["Ga", 0.3333, 0.1667, 0.4797], ["Ga", 0.5, 0.5, 0.4797], ["Ga", 0.6667, 0.8333, 0.4797], ["Ga", 0.5, 0.0, 0.4797], ["Ga", 0.6667, 0.3333, 0.4797], ["Ga", 0.8333, 0.6667, 0.4797], ["Ga", 0.8333, 0.1667, 0.4797], ["N", 0.1667, 0.6667, 0.4663], ["N", 0.3333, 1.0, 0.4663], ["N", 0.1667, 0.1667, 0.4663], ["N", 0.3333, 0.5, 0.4663], ["N", 0.5, 0.8333, 0.4663], ["N", 0.5, 0.3333, 0.4663], ["N", 0.6667, 0.6667, 0.4663], ["N", 0.8333, 1.0, 0.4663], ["N", 0.6667, 0.1667, 0.4663], ["N", 0.8333, 0.5, 0.4663], ["N", 0.0, 0.8333, 0.4663], ["N", 1.0, 0.3333, 0.4663], ["Ga", 0.1667, 0.6667, 0.4252], ["Ga", 0.3333, 1.0, 0.4252], ["Ga", 0.1667, 0.1667, 0.4252], ["Ga", 0.3333, 0.5, 0.4252], ["Ga", 0.5, 0.8333, 0.4252], ["Ga", 0.5, 0.3333, 0.4252], ["Ga", 0.6667, 0.6667, 0.4252], ["Ga", 0.8333, 1.0, 0.4252], ["Ga", 0.6667, 0.1667, 0.4252], ["Ga", 0.8333, 0.5, 0.4252], ["Ga", 0.0, 0.8333, 0.4252], ["Ga", 1.0, 0.3333, 0.4252], ["N", 0.0, 0.5, 0.4118], ["N", 0.1667, 0.8333, 0.4118], ["N", 0.0, 0.0, 0.4118], ["N", 0.1667, 0.3333, 0.4118], ["N", 0.3333, 0.6667, 0.4118], ["N", 0.3333, 0.1667, 0.4118], ["N", 0.5, 0.5, 0.4118], ["N", 0.6667, 0.8333, 0.4118], ["N", 0.5, 0.0, 0.4118], ["N", 0.6667, 0.3333, 0.4118], ["N", 0.8333, 0.6667, 0.4118], ["N", 0.8333, 0.1667, 0.4118], ["Ga", 0.0, 0.5, 0.3707], ["Ga", 0.1667, 0.8333, 0.3707], ["Ga", 0.0, 0.0, 0.3707], ["Ga", 0.1667, 0.3333, 0.3707], ["Ga", 0.3333, 0.6667, 0.3707], ["Ga", 0.3333, 0.1667, 0.3707], ["Ga", 0.5, 0.5, 0.3707], ["Ga", 0.6667, 0.8333, 0.3707], ["Ga", 0.5, 0.0, 0.3707], ["Ga", 0.6667, 0.3333, 0.3707], ["Ga", 0.8333, 0.6667, 0.3707], ["Ga", 0.8333, 0.1667, 0.3707], ["N", 0.1667, 0.6667, 0.3573], ["N", 0.3333, 1.0, 0.3573], ["N", 0.1667, 0.1667, 0.3573], ["N", 0.3333, 0.5, 0.3573], ["N", 0.5, 0.8333, 0.3573], ["N", 0.5, 0.3333, 0.3573], ["N", 0.6667, 0.6667, 0.3573], ["N", 0.8333, 1.0, 0.3573], ["N", 0.6667, 0.1667, 0.3573], ["N", 0.8333, 0.5, 0.3573], ["N", 0.0, 0.8333, 0.3573], ["N", 1.0, 0.3333, 0.3573], ["H", 0.3333, 1.0, 0.3359], ["H", 0.1667, 0.1667, 0.3359], ["H", 0.3333, 0.5, 0.3359], ["H", 0.5, 0.8333, 0.3359], ["H", 0.6667, 0.6667, 0.3359], ["H", 0.6667, 0.1667, 0.3359], ["H", 0.8333, 0.5, 0.3359], ["H", 0.0, 0.8333, 0.3359], ["H", 1.0, 0.3333, 0.3359], ["Ga", 0.0013, 0.5036, 0.9986], ["Ga", 0.1622, 0.831, 0.0014], ["Ga", 0.0044, 0.001, 0.001], ["Ga", 0.1679, 0.3349, 0.0066], ["Ga", 0.3322, 0.6738, 0.9959], ["Ga", 0.3376, 0.1686, 0.0006], ["Ga", 0.5032, 0.4995, 0.9998], ["Ga", 0.671, 0.8339, 0.996], ["Ga", 0.5024, 0.0022, 0.0069], ["Ga", 0.6704, 0.3343, 0.9981], ["Ga", 0.8335, 0.6697, 0.9971], ["Ga", 0.8361, 0.1622, 0.9979], ["N", 0.1684, 0.6656, 0.0134], ["N", 0.3338, 0.9999, 0.0143], ["N", 0.1713, 0.1696, 0.0145], ["N", 0.3348, 0.5062, 0.0114], ["N", 0.5022, 0.8328, 0.0119], ["N", 0.5031, 0.3334, 0.0139], ["N", 0.6652, 0.6689, 0.0129], ["N", 0.8344, 0.9985, 0.0128], ["N", 0.6727, 0.1668, 0.0136], ["N", 0.8354, 0.503, 0.0125], ["N", 0.9968, 0.8334, 0.0146], ["N", 0.9985, 0.3328, 0.0128], ["Ga", 0.1671, 0.6659, 0.0541], ["Ga", 0.332, 0.9998, 0.0555], ["Ga", 0.167, 0.1655, 0.0556], ["Ga", 0.3359, 0.5031, 0.0543], ["Ga", 0.5008, 0.8312, 0.0542], ["Ga", 0.5012, 0.3337, 0.0543], ["Ga", 0.6677, 0.6679, 0.0536], ["Ga", 0.8327, 0.9991, 0.0538], ["Ga", 0.6694, 0.169, 0.0549], ["Ga", 0.8337, 0.5015, 0.0535], ["Ga", 0.9982, 0.8321, 0.0547], ["Ga", 0.9977, 0.3334, 0.0547], ["N", 0.0, 0.5, 0.0679], ["N", 0.1667, 0.8333, 0.0679], ["N", 0.0, 0.0, 0.0679], ["N", 0.1667, 0.3333, 0.0679], ["N", 0.3333, 0.6667, 0.0679], ["N", 0.3333, 0.1667, 0.0679], ["N", 0.5, 0.5, 0.0679], ["N", 0.6667, 0.8333, 0.0679], ["N", 0.5, 0.0, 0.0679], ["N", 0.6667, 0.3333, 0.0679], ["N", 0.8333, 0.6667, 0.0679], ["N", 0.8333, 0.1667, 0.0679], ["Ga", 0.0, 0.5, 0.109], ["Ga", 0.1667, 0.8333, 0.109], ["Ga", 0.0, 0.0, 0.109], ["Ga", 0.1667, 0.3333, 0.109], ["Ga", 0.3333, 0.6667, 0.109], ["Ga", 0.3333, 0.1667, 0.109], ["Ga", 0.5, 0.5, 0.109], ["Ga", 0.6667, 0.8333, 0.109], ["Ga", 0.5, 0.0, 0.109], ["Ga", 0.6667, 0.3333, 0.109], ["Ga", 0.8333, 0.6667, 0.109], ["Ga", 0.8333, 0.1667, 0.109], ["N", 0.1667, 0.6667, 0.1224], ["N", 0.3333, 1.0, 0.1224], ["N", 0.1667, 0.1667, 0.1224], ["N", 0.3333, 0.5, 0.1224], ["N", 0.5, 0.8333, 0.1224], ["N", 0.5, 0.3333, 0.1224], ["N", 0.6667, 0.6667, 0.1224], ["N", 0.8333, 1.0, 0.1224], ["N", 0.6667, 0.1667, 0.1224], ["N", 0.8333, 0.5, 0.1224], ["N", 0.0, 0.8333, 0.1224], ["N", 1.0, 0.3333, 0.1224], ["Ga", 0.1667, 0.6667, 0.1635], ["Ga", 0.3333, 1.0, 0.1635], ["Ga", 0.1667, 0.1667, 0.1635], ["Ga", 0.3333, 0.5, 0.1635], ["Ga", 0.5, 0.8333, 0.1635], ["Ga", 0.5, 0.3333, 0.1635], ["Ga", 0.6667, 0.6667, 0.1635], ["Ga", 0.8333, 1.0, 0.1635], ["Ga", 0.6667, 0.1667, 0.1635], ["Ga", 0.8333, 0.5, 0.1635], ["Ga", 0.0, 0.8333, 0.1635], ["Ga", 1.0, 0.3333, 0.1635], ["N", 0.0, 0.5, 0.1769], ["N", 0.1667, 0.8333, 0.1769], ["N", 0.0, 0.0, 0.1769], ["N", 0.1667, 0.3333, 0.1769], ["N", 0.3333, 0.6667, 0.1769], ["N", 0.3333, 0.1667, 0.1769], ["N", 0.5, 0.5, 0.1769], ["N", 0.6667, 0.8333, 0.1769], ["N", 0.5, 0.0, 0.1769], ["N", 0.6667, 0.3333, 0.1769], ["N", 0.8333, 0.6667, 0.1769], ["N", 0.8333, 0.1667, 0.1769], ["Ga", 0.0, 0.5, 0.218], ["Ga", 0.1667, 0.8333, 0.218], ["Ga", 0.0, 0.0, 0.218], ["Ga", 0.1667, 0.3333, 0.218], ["Ga", 0.3333, 0.6667, 0.218], ["Ga", 0.3333, 0.1667, 0.218], ["Ga", 0.5, 0.5, 0.218], ["Ga", 0.6667, 0.8333, 0.218], ["Ga", 0.5, 0.0, 0.218], ["Ga", 0.6667, 0.3333, 0.218], ["Ga", 0.8333, 0.6667, 0.218], ["Ga", 0.8333, 0.1667, 0.218], ["N", 0.1667, 0.6667, 0.2314], ["N", 0.3333, 1.0, 0.2314], ["N", 0.1667, 0.1667, 0.2314], ["N", 0.3333, 0.5, 0.2314], ["N", 0.5, 0.8333, 0.2314], ["N", 0.5, 0.3333, 0.2314], ["N", 0.6667, 0.6667, 0.2314], ["N", 0.8333, 1.0, 0.2314], ["N", 0.6667, 0.1667, 0.2314], ["N", 0.8333, 0.5, 0.2314], ["N", 0.0, 0.8333, 0.2314], ["N", 1.0, 0.3333, 0.2314], ["H", 0.3333, 1.0, 0.2528], ["H", 0.1667, 0.1667, 0.2528], ["H", 0.3333, 0.5, 0.2528], ["H", 0.5, 0.8333, 0.2528], ["H", 0.6667, 0.6667, 0.2528], ["H", 0.6667, 0.1667, 0.2528], ["H", 0.8333, 0.5, 0.2528], ["H", 0.0, 0.8333, 0.2528], ["H", 1.0, 0.3333, 0.2528], ["N", 0.8743, 0.7018, 0.787], ["Zr", 0.4536, 0.9304, 0.7658], ["Sc", 0.3138, 0.0211, 0.8211], ["Sc", 0.5381, 0.77, 0.8126], ["O", 0.6023, 0.4722, 0.9109], ["O", 0.167, 0.8387, 0.6268], ["O", 0.8398, 0.0512, 0.9009], ["O", 0.2181, 0.1141, 0.8031], ["Zr", 0.3386, 0.1783, 0.7119], ["Sc", 0.9553, 0.365, 0.8138], ["O", 0.5083, 0.0147, 0.6272], ["O", 0.1986, 0.8492, 0.7953], ["O", 0.5784, 0.6449, 0.7884], ["O", 0.5045, 0.094, 0.7956], ["O", 0.0544, 0.5063, 0.8459], ["Zr", 0.6273, 0.2382, 0.8297], ["N", 0.6687, 0.3061, 0.9599], ["O", 0.2874, 0.3797, 0.7884], ["Zr", 0.0613, 0.8874, 0.7731], ["O", 0.5439, 0.9219, 0.731], ["Sc", 0.732, 0.1213, 0.8821], ["N", 0.2379, 0.8795, 0.9103], ["Sc", 0.5077, 0.8266, 0.9319], ["O", 0.0016, 0.9166, 0.9129], ["O", 0.5282, 0.6941, 0.9083], ["O", 0.842, 0.1643, 0.6271], ["Zr", 0.86, 0.3143, 0.6498], ["O", 0.4988, 0.3445, 0.6831], ["O", 0.4105, 0.7174, 0.8441], ["O", 0.4535, 0.3651, 0.739], ["O", 0.9735, 0.238, 0.7845], ["O", 0.2617, 0.5221, 0.7382], ["O", 0.9814, 0.8108, 0.7333], ["Zr", 0.304, 0.3246, 0.6519], ["O", 0.8206, 0.9598, 0.7368], ["Zr", 0.9958, 0.6801, 0.7035], ["O", 0.1679, 0.315, 0.6263], ["Sc", 0.1723, 0.4938, 0.6997], ["Sc", 0.6535, 0.8398, 0.7077], ["O", 0.3169, 0.4897, 0.6762], ["Sc", 0.5102, 0.3131, 0.9415], ["O", 0.8181, 0.665, 0.6284], ["Sc", 0.8006, 0.0908, 0.7637], ["O", 0.9488, 0.9746, 0.7824], ["O", 0.9995, 0.8421, 0.6788], ["O", 0.8078, 0.6768, 0.96], ["Sc", 0.6201, 0.51, 0.7119], ["N", 0.4924, 0.487, 0.6308], ["Sc", 0.1235, 0.6944, 0.8292], ["O", 0.7259, 0.2086, 0.7469], ["N", 0.4907, 0.8007, 0.682], ["O", 0.0103, 0.4974, 0.9598], ["Sc", 0.8944, 0.4723, 0.8722], ["O", 0.0541, 0.5574, 0.7924], ["O", 0.4287, 0.1039, 0.743], ["Sc", 0.8399, 0.328, 0.9418], ["Sc", 0.4977, 0.6415, 0.8678], ["Sc", 0.8025, 0.3382, 0.7129], ["N", 0.3382, 0.1616, 0.6318], ["Sc", 0.8795, 0.5325, 0.7708], ["O", 0.0052, 0.9767, 0.6285], ["Sc", 0.1256, 0.189, 0.7772], ["O", 0.6473, 0.9392, 0.7857], ["O", 0.4994, 0.479, 0.9616], ["N", 0.4282, 0.1907, 0.8466], ["O", 0.4223, 0.4404, 0.8557], ["O", 0.034, 0.0359, 0.9629], ["Sc", 0.6436, 0.6322, 0.9377], ["Sc", 0.3757, 0.3207, 0.8203], ["Sc", 0.0569, 0.8039, 0.8864], ["N", 0.1378, 0.8277, 0.9635], ["O", 0.7182, 0.4421, 0.7408], ["Sc", 0.4247, 0.5175, 0.7607], ["O", 0.6167, 0.6668, 0.734], ["Zr", 0.1778, 0.9873, 0.9396], ["O", 0.5449, 0.3603, 0.7986], ["O", 0.1556, 0.0933, 0.7418], ["O", 0.8087, 0.5234, 0.6897], ["Zr", 0.6652, 0.4978, 0.6492], ["O", 0.0009, 0.5518, 0.7357], ["N", 0.181, 0.1466, 0.6838], ["O", 0.3342, 0.1587, 0.9621], ["O", 0.8175, 0.2621, 0.8451], ["O", 0.001, 0.616, 0.9025], ["N", 0.6765, 0.8476, 0.9556], ["Zr", 0.8328, 0.843, 0.6502], ["O", 0.8048, 0.3094, 0.9003], ["Zr", 0.4782, 0.6678, 0.6512], ["O", 0.7, 0.4335, 0.8521], ["Zr", 0.8687, 0.9908, 0.9371], ["O", 0.948, 0.682, 0.8485], ["Sc", 0.7529, 0.7852, 0.7673], ["O", 0.4205, 0.1861, 0.9054], ["N", 0.6805, 0.3346, 0.6311], ["Sc", 0.1428, 0.6875, 0.9381], ["Zr", 0.1687, 0.6685, 0.6418], ["O", 0.8576, 0.1628, 0.9588], ["O", 0.831, 0.9513, 0.6835], ["O", 0.3785, 0.7355, 0.7828], ["O", 0.7772, 0.3578, 0.7957], ["Sc", 0.9953, 0.9887, 0.7094], ["Sc", 0.5159, 0.3551, 0.8774], ["O", 0.5669, 0.0605, 0.8543], ["Zr", 0.517, 0.1513, 0.6527], ["N", 0.9976, 0.4939, 0.6292], ["Sc", 0.7649, 0.6263, 0.8278], ["O", 0.2289, 0.8829, 0.8532], ["O", 0.2698, 0.8159, 0.7411], ["Zr", 0.1827, 0.998, 0.6545], ["O", 0.3337, 0.7112, 0.9572], ["N", 0.1719, 0.6829, 0.6866], ["O", 0.6642, 0.8129, 0.6278], ["O", 0.5481, 0.9941, 0.9071], ["N", 0.3514, 0.0257, 0.6839], ["O", 0.6674, 0.7225, 0.8418], ["Sc", 0.1961, 0.6311, 0.7608], ["O", 0.9696, 0.3588, 0.6902], ["Zr", 0.3729, 0.8637, 0.7015], ["Zr", 0.4006, 0.0161, 0.8846], ["Zr", 0.5756, 0.2716, 0.7641], ["O", 0.6638, 0.6594, 0.6769], ["O", 0.6903, 0.2206, 0.6809], ["N", 0.3359, 0.6702, 0.6259]]}, "structure_after_r2scan": {"lattice_angstrom": [[9.567, 5.524, 0.0], [-9.567, 5.524, 0.0], [0.0, 0.0, 47.662]], "sites_fractional": [["Ga", 0.9971, 0.4956, 0.5895], ["Ga", 0.167, 0.8353, 0.587], ["Ga", 0.0018, 0.9995, 0.5891], ["Ga", 0.1648, 0.3312, 0.5882], ["Ga", 0.3335, 0.6643, 0.5872], ["Ga", 0.3348, 0.1657, 0.5912], ["Ga", 0.4964, 0.4956, 0.5902], ["Ga", 0.6644, 0.8303, 0.5883], ["Ga", 0.501, 0.9993, 0.589], ["Ga", 0.6673, 0.3312, 0.5906], ["Ga", 0.8316, 0.6643, 0.5886], ["Ga", 0.8335, 0.1646, 0.5887], ["N", 0.1641, 0.6655, 0.5752], ["N", 0.3344, 0.0008, 0.5754], ["N", 0.1676, 0.1635, 0.5757], ["N", 0.333, 0.4968, 0.5747], ["N", 0.5015, 0.8341, 0.575], ["N", 0.5003, 0.331, 0.5762], ["N", 0.6641, 0.6631, 0.5755], ["N", 0.8336, 0.9971, 0.5761], ["N", 0.6676, 0.1664, 0.5754], ["N", 0.8319, 0.4986, 0.5757], ["N", 0.9976, 0.8311, 0.5754], ["N", 0.9993, 0.3316, 0.5749], ["Ga", 0.1658, 0.6661, 0.5342], ["Ga", 0.3341, 0.0012, 0.5345], ["Ga", 0.1674, 0.1662, 0.5347], ["Ga", 0.3337, 0.4992, 0.5342], ["Ga", 0.5005, 0.8341, 0.5341], ["Ga", 0.5001, 0.3329, 0.5351], ["Ga", 0.6658, 0.6656, 0.5345], ["Ga", 0.8336, 0.9999, 0.5346], ["Ga", 0.6669, 0.1673, 0.5346], ["Ga", 0.8329, 0.4994, 0.5347], ["Ga", 0.9992, 0.8329, 0.5342], ["Ga", 0.0001, 0.3334, 0.5343], ["N", 0.0, 0.5, 0.5208], ["N", 0.1667, 0.8333, 0.5208], ["N", 0.0, 0.0, 0.5208], ["N", 0.1667, 0.3333, 0.5208], ["N", 0.3333, 0.6667, 0.5208], ["N", 0.3333, 0.1667, 0.5208], ["N", 0.5, 0.5, 0.5208], ["N", 0.6667, 0.8333, 0.5208], ["N", 0.5, 0.0, 0.5208], ["N", 0.6667, 0.3333, 0.5208], ["N", 0.8333, 0.6667, 0.5208], ["N", 0.8333, 0.1667, 0.5208], ["Ga", 0.0, 0.5, 0.4797], ["Ga", 0.1667, 0.8333, 0.4797], ["Ga", 0.0, 0.0, 0.4797], ["Ga", 0.1667, 0.3333, 0.4797], ["Ga", 0.3333, 0.6667, 0.4797], ["Ga", 0.3333, 0.1667, 0.4797], ["Ga", 0.5, 0.5, 0.4797], ["Ga", 0.6667, 0.8333, 0.4797], ["Ga", 0.5, 0.0, 0.4797], ["Ga", 0.6667, 0.3333, 0.4797], ["Ga", 0.8333, 0.6667, 0.4797], ["Ga", 0.8333, 0.1667, 0.4797], ["N", 0.1667, 0.6667, 0.4663], ["N", 0.3333, 1.0, 0.4663], ["N", 0.1667, 0.1667, 0.4663], ["N", 0.3333, 0.5, 0.4663], ["N", 0.5, 0.8333, 0.4663], ["N", 0.5, 0.3333, 0.4663], ["N", 0.6667, 0.6667, 0.4663], ["N", 0.8333, 1.0, 0.4663], ["N", 0.6667, 0.1667, 0.4663], ["N", 0.8333, 0.5, 0.4663], ["N", 0.0, 0.8333, 0.4663], ["N", 1.0, 0.3333, 0.4663], ["Ga", 0.1667, 0.6667, 0.4252], ["Ga", 0.3333, 1.0, 0.4252], ["Ga", 0.1667, 0.1667, 0.4252], ["Ga", 0.3333, 0.5, 0.4252], ["Ga", 0.5, 0.8333, 0.4252], ["Ga", 0.5, 0.3333, 0.4252], ["Ga", 0.6667, 0.6667, 0.4252], ["Ga", 0.8333, 1.0, 0.4252], ["Ga", 0.6667, 0.1667, 0.4252], ["Ga", 0.8333, 0.5, 0.4252], ["Ga", 0.0, 0.8333, 0.4252], ["Ga", 1.0, 0.3333, 0.4252], ["N", 0.0, 0.5, 0.4118], ["N", 0.1667, 0.8333, 0.4118], ["N", 0.0, 0.0, 0.4118], ["N", 0.1667, 0.3333, 0.4118], ["N", 0.3333, 0.6667, 0.4118], ["N", 0.3333, 0.1667, 0.4118], ["N", 0.5, 0.5, 0.4118], ["N", 0.6667, 0.8333, 0.4118], ["N", 0.5, 0.0, 0.4118], ["N", 0.6667, 0.3333, 0.4118], ["N", 0.8333, 0.6667, 0.4118], ["N", 0.8333, 0.1667, 0.4118], ["Ga", 0.0, 0.5, 0.3707], ["Ga", 0.1667, 0.8333, 0.3707], ["Ga", 0.0, 0.0, 0.3707], ["Ga", 0.1667, 0.3333, 0.3707], ["Ga", 0.3333, 0.6667, 0.3707], ["Ga", 0.3333, 0.1667, 0.3707], ["Ga", 0.5, 0.5, 0.3707], ["Ga", 0.6667, 0.8333, 0.3707], ["Ga", 0.5, 0.0, 0.3707], ["Ga", 0.6667, 0.3333, 0.3707], ["Ga", 0.8333, 0.6667, 0.3707], ["Ga", 0.8333, 0.1667, 0.3707], ["N", 0.1667, 0.6667, 0.3573], ["N", 0.3333, 1.0, 0.3573], ["N", 0.1667, 0.1667, 0.3573], ["N", 0.3333, 0.5, 0.3573], ["N", 0.5, 0.8333, 0.3573], ["N", 0.5, 0.3333, 0.3573], ["N", 0.6667, 0.6667, 0.3573], ["N", 0.8333, 1.0, 0.3573], ["N", 0.6667, 0.1667, 0.3573], ["N", 0.8333, 0.5, 0.3573], ["N", 0.0, 0.8333, 0.3573], ["N", 1.0, 0.3333, 0.3573], ["H", 0.3333, 1.0, 0.3359], ["H", 0.1667, 0.1667, 0.3359], ["H", 0.3333, 0.5, 0.3359], ["H", 0.5, 0.8333, 0.3359], ["H", 0.6667, 0.6667, 0.3359], ["H", 0.6667, 0.1667, 0.3359], ["H", 0.8333, 0.5, 0.3359], ["H", 0.0, 0.8333, 0.3359], ["H", 1.0, 0.3333, 0.3359], ["Ga", 0.0009, 0.5044, 0.9986], ["Ga", 0.1606, 0.8321, 0.0008], ["Ga", 0.0035, 0.0022, 0.0007], ["Ga", 0.1672, 0.3355, 0.0062], ["Ga", 0.3317, 0.6751, 0.9962], ["Ga", 0.3364, 0.1694, 0.0005], ["Ga", 0.502, 0.5, 0.9997], ["Ga", 0.6703, 0.8349, 0.9955], ["Ga", 0.5021, 0.0039, 0.0065], ["Ga", 0.6701, 0.3354, 0.998], ["Ga", 0.8318, 0.6696, 0.9968], ["Ga", 0.8359, 0.1642, 0.9978], ["N", 0.1677, 0.6673, 0.0133], ["N", 0.3329, 0.0007, 0.0141], ["N", 0.1705, 0.1703, 0.0144], ["N", 0.3341, 0.5069, 0.0116], ["N", 0.502, 0.8344, 0.0118], ["N", 0.5023, 0.3341, 0.0138], ["N", 0.6643, 0.6696, 0.0127], ["N", 0.8338, 0.9998, 0.0125], ["N", 0.6727, 0.1679, 0.0136], ["N", 0.8352, 0.5042, 0.0125], ["N", 0.9952, 0.8341, 0.0143], ["N", 0.9985, 0.334, 0.0129], ["Ga", 0.1668, 0.6662, 0.0539], ["Ga", 0.3318, 0.9997, 0.0552], ["Ga", 0.1669, 0.1656, 0.0554], ["Ga", 0.3356, 0.5031, 0.0542], ["Ga", 0.5009, 0.8315, 0.0539], ["Ga", 0.5011, 0.3338, 0.0542], ["Ga", 0.6677, 0.668, 0.0534], ["Ga", 0.8325, 0.9993, 0.0535], ["Ga", 0.6693, 0.1689, 0.0547], ["Ga", 0.8336, 0.5017, 0.0533], ["Ga", 0.9978, 0.8322, 0.0544], ["Ga", 0.9978, 0.3336, 0.0545], ["N", 0.0, 0.5, 0.0679], ["N", 0.1667, 0.8333, 0.0679], ["N", 0.0, 0.0, 0.0679], ["N", 0.1667, 0.3333, 0.0679], ["N", 0.3333, 0.6667, 0.0679], ["N", 0.3333, 0.1667, 0.0679], ["N", 0.5, 0.5, 0.0679], ["N", 0.6667, 0.8333, 0.0679], ["N", 0.5, 0.0, 0.0679], ["N", 0.6667, 0.3333, 0.0679], ["N", 0.8333, 0.6667, 0.0679], ["N", 0.8333, 0.1667, 0.0679], ["Ga", 0.0, 0.5, 0.109], ["Ga", 0.1667, 0.8333, 0.109], ["Ga", 0.0, 0.0, 0.109], ["Ga", 0.1667, 0.3333, 0.109], ["Ga", 0.3333, 0.6667, 0.109], ["Ga", 0.3333, 0.1667, 0.109], ["Ga", 0.5, 0.5, 0.109], ["Ga", 0.6667, 0.8333, 0.109], ["Ga", 0.5, 0.0, 0.109], ["Ga", 0.6667, 0.3333, 0.109], ["Ga", 0.8333, 0.6667, 0.109], ["Ga", 0.8333, 0.1667, 0.109], ["N", 0.1667, 0.6667, 0.1224], ["N", 0.3333, 1.0, 0.1224], ["N", 0.1667, 0.1667, 0.1224], ["N", 0.3333, 0.5, 0.1224], ["N", 0.5, 0.8333, 0.1224], ["N", 0.5, 0.3333, 0.1224], ["N", 0.6667, 0.6667, 0.1224], ["N", 0.8333, 1.0, 0.1224], ["N", 0.6667, 0.1667, 0.1224], ["N", 0.8333, 0.5, 0.1224], ["N", 0.0, 0.8333, 0.1224], ["N", 1.0, 0.3333, 0.1224], ["Ga", 0.1667, 0.6667, 0.1635], ["Ga", 0.3333, 1.0, 0.1635], ["Ga", 0.1667, 0.1667, 0.1635], ["Ga", 0.3333, 0.5, 0.1635], ["Ga", 0.5, 0.8333, 0.1635], ["Ga", 0.5, 0.3333, 0.1635], ["Ga", 0.6667, 0.6667, 0.1635], ["Ga", 0.8333, 1.0, 0.1635], ["Ga", 0.6667, 0.1667, 0.1635], ["Ga", 0.8333, 0.5, 0.1635], ["Ga", 0.0, 0.8333, 0.1635], ["Ga", 1.0, 0.3333, 0.1635], ["N", 0.0, 0.5, 0.1769], ["N", 0.1667, 0.8333, 0.1769], ["N", 0.0, 0.0, 0.1769], ["N", 0.1667, 0.3333, 0.1769], ["N", 0.3333, 0.6667, 0.1769], ["N", 0.3333, 0.1667, 0.1769], ["N", 0.5, 0.5, 0.1769], ["N", 0.6667, 0.8333, 0.1769], ["N", 0.5, 0.0, 0.1769], ["N", 0.6667, 0.3333, 0.1769], ["N", 0.8333, 0.6667, 0.1769], ["N", 0.8333, 0.1667, 0.1769], ["Ga", 0.0, 0.5, 0.218], ["Ga", 0.1667, 0.8333, 0.218], ["Ga", 0.0, 0.0, 0.218], ["Ga", 0.1667, 0.3333, 0.218], ["Ga", 0.3333, 0.6667, 0.218], ["Ga", 0.3333, 0.1667, 0.218], ["Ga", 0.5, 0.5, 0.218], ["Ga", 0.6667, 0.8333, 0.218], ["Ga", 0.5, 0.0, 0.218], ["Ga", 0.6667, 0.3333, 0.218], ["Ga", 0.8333, 0.6667, 0.218], ["Ga", 0.8333, 0.1667, 0.218], ["N", 0.1667, 0.6667, 0.2314], ["N", 0.3333, 1.0, 0.2314], ["N", 0.1667, 0.1667, 0.2314], ["N", 0.3333, 0.5, 0.2314], ["N", 0.5, 0.8333, 0.2314], ["N", 0.5, 0.3333, 0.2314], ["N", 0.6667, 0.6667, 0.2314], ["N", 0.8333, 1.0, 0.2314], ["N", 0.6667, 0.1667, 0.2314], ["N", 0.8333, 0.5, 0.2314], ["N", 0.0, 0.8333, 0.2314], ["N", 1.0, 0.3333, 0.2314], ["H", 0.3333, 1.0, 0.2528], ["H", 0.1667, 0.1667, 0.2528], ["H", 0.3333, 0.5, 0.2528], ["H", 0.5, 0.8333, 0.2528], ["H", 0.6667, 0.6667, 0.2528], ["H", 0.6667, 0.1667, 0.2528], ["H", 0.8333, 0.5, 0.2528], ["H", 0.0, 0.8333, 0.2528], ["H", 1.0, 0.3333, 0.2528], ["N", 0.8536, 0.6968, 0.7891], ["Zr", 0.4346, 0.9244, 0.7667], ["Sc", 0.2964, 0.0131, 0.8215], ["Sc", 0.5192, 0.763, 0.8137], ["O", 0.5917, 0.4714, 0.9107], ["O", 0.1651, 0.838, 0.627], ["O", 0.8391, 0.0597, 0.9008], ["O", 0.1961, 0.1051, 0.8051], ["Zr", 0.3318, 0.1787, 0.7123], ["Sc", 0.9433, 0.3645, 0.8147], ["O", 0.5061, 0.0172, 0.6274], ["O", 0.1907, 0.8482, 0.7948], ["O", 0.5541, 0.6402, 0.7889], ["O", 0.4916, 0.0873, 0.7962], ["O", 0.0458, 0.5144, 0.8461], ["Zr", 0.6137, 0.2333, 0.83], ["N", 0.666, 0.3064, 0.9599], ["O", 0.2745, 0.3722, 0.789], ["Zr", 0.0368, 0.8754, 0.7769], ["O", 0.5305, 0.9104, 0.7328], ["Sc", 0.7261, 0.1257, 0.8823], ["N", 0.2351, 0.8791, 0.9103], ["Sc", 0.5031, 0.8295, 0.9321], ["O", 0.9998, 0.9202, 0.9127], ["O", 0.5103, 0.6886, 0.9085], ["O", 0.8393, 0.1693, 0.6272], ["Zr", 0.8583, 0.317, 0.6505], ["O", 0.4947, 0.3461, 0.6835], ["O", 0.3662, 0.694, 0.844], ["O", 0.4495, 0.3611, 0.7393], ["O", 0.9595, 0.2356, 0.7856], ["O", 0.258, 0.5197, 0.7389], ["O", 0.9849, 0.8173, 0.7351], ["Zr", 0.302, 0.3248, 0.6522], ["O", 0.8072, 0.9554, 0.7374], ["Zr", 0.9952, 0.6846, 0.7052], ["O", 0.1683, 0.3168, 0.6263], ["Sc", 0.1709, 0.4945, 0.7], ["Sc", 0.6469, 0.8363, 0.7083], ["O", 0.3147, 0.492, 0.6761], ["Sc", 0.5067, 0.3133, 0.9416], ["O", 0.8136, 0.6646, 0.6287], ["Sc", 0.7885, 0.084, 0.7651], ["O", 0.9297, 0.9735, 0.7828], ["O", 0.9959, 0.8428, 0.6797], ["O", 0.7993, 0.6714, 0.9598], ["Sc", 0.6175, 0.5089, 0.7129], ["N", 0.4924, 0.4892, 0.631], ["Sc", 0.1907, 0.6905, 0.8281], ["O", 0.7169, 0.2036, 0.7475], ["N", 0.4877, 0.8047, 0.6818], ["O", 0.0091, 0.4982, 0.96], ["Sc", 0.8846, 0.4813, 0.8724], ["O", 0.0468, 0.5524, 0.7928], ["O", 0.4178, 0.0968, 0.7434], ["Sc", 0.8382, 0.3323, 0.9414], ["Sc", 0.465, 0.6257, 0.8692], ["Sc", 0.8012, 0.3396, 0.7142], ["N", 0.336, 0.1622, 0.632], ["Sc", 0.8691, 0.5301, 0.7726], ["O", 0.0006, 0.975, 0.6286], ["Sc", 0.1098, 0.1833, 0.778], ["O", 0.6326, 0.9242, 0.7862], ["O", 0.4938, 0.4786, 0.9616], ["N", 0.4133, 0.181, 0.8476], ["O", 0.3986, 0.4285, 0.8569], ["O", 0.0321, 0.039, 0.9627], ["Sc", 0.6364, 0.6317, 0.9374], ["Sc", 0.3565, 0.3098, 0.8211], ["Sc", 0.0493, 0.7991, 0.8862], ["N", 0.1333, 0.8284, 0.963], ["O", 0.712, 0.4392, 0.742], ["Sc", 0.4131, 0.5041, 0.7609], ["O", 0.6092, 0.6625, 0.7348], ["Zr", 0.1756, 0.9887, 0.9391], ["O", 0.5237, 0.3464, 0.7988], ["O", 0.1485, 0.1098, 0.741], ["O", 0.8065, 0.5281, 0.6913], ["Zr", 0.663, 0.4988, 0.6501], ["O", 0.9911, 0.5483, 0.7368], ["N", 0.1778, 0.1477, 0.6834], ["O", 0.3307, 0.1594, 0.9621], ["O", 0.8065, 0.2643, 0.8457], ["O", 0.0014, 0.6139, 0.9034], ["N", 0.6745, 0.8496, 0.9549], ["Zr", 0.8299, 0.8437, 0.651], ["O", 0.7933, 0.313, 0.9003], ["Zr", 0.476, 0.6697, 0.6514], ["O", 0.6798, 0.4269, 0.8518], ["Zr", 0.8678, 0.9969, 0.9368], ["O", 0.9057, 0.6796, 0.8558], ["Sc", 0.7318, 0.784, 0.7688], ["O", 0.4159, 0.1837, 0.906], ["N", 0.6786, 0.3368, 0.6314], ["Sc", 0.1411, 0.688, 0.9381], ["Zr", 0.1676, 0.6701, 0.6426], ["O", 0.8576, 0.1674, 0.9587], ["O", 0.8269, 0.9513, 0.6842], ["O", 0.3482, 0.7342, 0.7886], ["O", 0.764, 0.3541, 0.7961], ["Sc", 0.99, 0.9897, 0.7107], ["Sc", 0.5013, 0.349, 0.8779], ["O", 0.5591, 0.0539, 0.8537], ["Zr", 0.515, 0.1522, 0.6531], ["N", 0.9967, 0.4967, 0.6296], ["Sc", 0.7473, 0.6248, 0.8316], ["O", 0.2255, 0.8686, 0.8527], ["O", 0.2602, 0.8055, 0.7409], ["Zr", 0.1796, 0.9984, 0.655], ["O", 0.3327, 0.7142, 0.9578], ["N", 0.1681, 0.6822, 0.6872], ["O", 0.6623, 0.814, 0.628], ["O", 0.5442, 0.9943, 0.9068], ["N", 0.3474, 0.0267, 0.6839], ["O", 0.6306, 0.7127, 0.8434], ["Sc", 0.1816, 0.6215, 0.7607], ["O", 0.9682, 0.3611, 0.6908], ["Zr", 0.3702, 0.8653, 0.7021], ["Zr", 0.3949, 0.0139, 0.8844], ["Zr", 0.5662, 0.2662, 0.7646], ["O", 0.6605, 0.6622, 0.6775], ["O", 0.6885, 0.2265, 0.6816], ["N", 0.3328, 0.6696, 0.6262]]}, "definitions": "The barrier for holes is the channel's valence edge less the insulator's, and that for electrons is the insulator's conduction edge less the channel's. By our own rule, the glass's valence edge passes over one filled level for every 20 anions, which in oxides usually puts it 0.2 to 0.7 eV under the highest, and with nitrogen can put it further. Its conduction edge passes over up to as many empty levels that are spread over fewer than ten atoms.", "run_times": ["r²SCAN and HSE06 on the channel's crystal (4 atoms): 11 s on 16 vCPUs (Intel Xeon).", "melt, quench and vibrations of the glass with PET-MAD, 6 runs (107 atoms): 2,643 to 2,856 s each on 4 vCPUs (AMD EPYC).", "r²SCAN relaxation of the glass in the DFT code, 6 runs (107 atoms): 158 to 293 s each on 16 vCPUs (Intel Xeon).", "levels of the glass in the DFT code, once with HSE06 and twice with dielectric-dependent PBE0, 6 runs (107 atoms): 425 to 522 s each on 16 vCPUs (Intel Xeon).", "melt and quench of the insulator on the channel with PET-MAD, 10 runs (291 atoms): 739 to 2,515 s each on 16 vCPUs (AMD EPYC, Intel Xeon).", "r²SCAN relaxation of the stack in the DFT code, 10 runs (381 atoms): 373 to 883 s each on 16 vCPUs (Intel Xeon)."]}